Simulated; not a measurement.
{"formula": "LaWO4F", "space_group": "C2/m", "property": "spin–orbit splittings at the band edges", "method": {"name": "r²SCAN with spin–orbit coupling", "program": "dft", "known_error": "In our tests on 11 semiconductors with no atom heavier than tellurium, r²SCAN's split-off energies were typically 5% under the measured ones (in Carrier and Wei, arXiv:cond-mat/0403409), while its gaps are usually too narrow, and its spin splittings have had only one test against measurement (Sakano et al., arXiv:1205.3005)."}, "notes": ["The bands, and so the gap, were made self-consistent with spin–orbit coupling, with no atom moved.", "The crystal has an inversion, which with time reversal keeps every level twofold, so no band's spins are split.", "Coordinates of k are in the reciprocal axes of the conventional cell.", "The remaining notes are on the crystal's structure and ground state.", "In a wide-gap oxide of Ti, V, Nb, Ta, Mo or W, the gap in r²SCAN is typically 0 to 15% below the measured edge of absorption, by our tests."], "caution": "The crystal's structure or ground state is in some doubt; see the notes after the results.", "structure": {"cell": {"a": 9.993, "b": 7.692, "c": 7.184, "beta": 107.9}, "sites": [["La", "4i", 0.2053, 0, 0.1124], ["W", "4i", 0.3501, 0, 0.7254], ["F", "4i", 0.0139, 0, 0.826], ["O", "4i", 0.2674, 0, 0.4708], ["O", "4i", 0.4656, 0, 0.2216], ["O", "8j", 0.2039, 0.3187, 0.1583]], "relaxed_in": "r²SCAN", "starting_structure": "a guess, made by putting other elements into a known structure and scaling its cell"}, "values": {"r²SCAN_gap_without_the_coupling_eV": 4.87, "r²SCAN_gap_with_the_coupling_eV": 4.86, "valence_top_at": "Γ", "conduction_bottom_at": "zone-boundary point k = (0, 0, 0.5)", "valence_spin_splitting_meV": 0, "valence_spin_splitting_coefficient_α_eV_Å": 0, "conduction_spin_splitting_meV": 0, "conduction_spin_splitting_coefficient_α_eV_Å": 0}, "ground_state": {"method": "r²SCAN", "program": "dft", "energy_above_hull_meV_per_atom": 39, "magnetic_order": "none"}, "notes_on_the_results": {"notes": ["Without the coupling, neither edge is a threefold level that lies clear of the other bands, so no split-off energy is given.", "The remaining notes are on the crystal's structure and ground state.", "The crystal's relaxation moved far from the starting structure."]}, "run_times": {"this_property": ["r²SCAN+SOC single point with band energies (14 atoms, 45 k-points, with a search for the band edges over many further k-points): 17 s on 16 vCPUs (AMD EPYC)."]}}